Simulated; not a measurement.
{"formula": "HfCo6Si4", "space_group": "P-6m2", "property": "magnetic ground state among collinear orders", "method": {"name": "r²SCAN", "program": "dft", "known_error": "On metals of V to Ni other than oxides and halides in our tests, it told rightly whether a magnet has a net moment or is an antiferromagnet in 82 of 96, made strong magnets' net moments 14% too large on average, and gave moments to 13 of 22 that have no magnetic order. Its competing phases and elements may have used any of our builds. Put on one zero, their energies agreed within 0.13 meV per atom in nine of ten, but about one magnetic run in fifty ended in another state."}, "notes": ["The moments are spins alone, and a site's is that within a sphere whose radius is about 0.4 of its atom's shortest bond.", "A label such as Co2 counts that element's sites, in the structure's order.", "The values with spin–orbit coupling rest on a further run, with no atom moved and the spins started along c. All the others leave it out.", "r²SCAN puts the magnetic metals Cr, Fe and Co too low in energy beside many of their compounds, so one that has been made can seem unstable, most of all where that element is among its competing phases.", "Plain r²SCAN's moments in the antiferromagnetic metals that we tested were about right where the measured ones are large, but 1 to 2 μB too high where those are about 2 μB or less. Plain r²SCAN also gives moments, small or large, to many metals that have no magnetic order."], "caution": "Some of these results are doubtful; see the notes after them.", "structure": {"cell": {"a": 6.472, "c": 3.53}, "sites": [["Hf", "1a", 0, 0, 0], ["Co", "3j", 0.5339, 0.4661, 0], ["Co", "3k", 0.2025, 0.7975, 0.5], ["Si", "1c", "1/3", "2/3", 0], ["Si", "3k", 0.8029, 0.1971, 0.5]], "relaxed_in": "r²SCAN", "starting_structure": "a guess, made by putting other elements into a structure that a learned potential had relaxed, and scaling its cell"}, "values": {"magnetic_order": "antiferromagnetic", "kind_of_order_is_decided_in_this_method": true, "net_moment_μB_per_formula_unit": 0.0, "site_moments_μB": {"Co2": [0.69, -0.69]}, "with_spin_orbit": {"sizes_of_spin_moments_μB": {"Co": {"from": 0.0, "to": 0.69}}}, "without_it_on_the_same_k_points": {"sizes_of_spin_moments_μB": {"Co": {"from": 0.0, "to": 0.7}}}, "list_of_orders": [{"order": "the ground state's order (spins opposed in all of the Co2–Co2 pairs at 3.52 Å)", "energy_meV_per_magnetic_atom": -6.5}, {"order": "spins opposed in 1/3 of the Co1–Co2 pairs at 2.65 Å and none of the Co2–Co2 pairs at 3.52 Å", "energy_meV_per_magnetic_atom": -5.7}, {"order": "parallel spins", "energy_meV_per_magnetic_atom": 0}]}, "ground_state": {"method": "r²SCAN", "program": "dft", "energy_above_hull_meV_per_atom": 9}, "notes_on_the_results": {"notes": ["By their coarse meshes of k-points, the list's energies can be several meV off.", "Spins are parallel out to 2.54 Å, and opposed in all of the Co2–Co2 pairs at 3.53 Å and in none at 3.93 Å. The spins form alternating (001) layers, 3.5 Å apart.", "This is the lowest state found from 14 collinear starts. The list's distances and energies, per magnetic atom, are from rougher runs with fewer k-points, on the structure relaxed from parallel spins. With the two compared states relaxed and with the full k-points, this state lies 8.4 meV per magnetic atom below parallel spins. The list leaves out the state without moments, which lies at +10.0. The atoms that count as magnetic here are half of the Co."]}}